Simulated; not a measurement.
{"formula": "Ba2Ag5In4", "space_group": "Fmmm", "property": "orbital make-up of the electronic states", "method": {"name": "r²SCAN, with Löwdin's projections of the states", "program": "our DFT code", "known_error": "In our tests on 61 crystals, our DFT code and VASP agreed within 0.05 eV on a centre and 1 point on a share nine times in ten, but another choice of orbitals often changes a share by 10 to 60% of itself, and typically moves a centre by 0.1 eV, or by 0.3 for an early metal's d and 0.7 for a metal's p."}, "notes": ["Our DFT code projects the states on free atoms' orbitals, made orthogonal by Löwdin's method, and our own script averages over energy, so counts and shares are approximate.", "A shell's centre is the mean energy of the middle 80% of its filled states, over all its element's atoms, and its marks are the means around their 10% and 90% points. Its count includes its share of the bonds, so a formally empty shell has one too.", "Energies are from the Fermi level, and states are counted down to −12 eV, or −17 for Ba 5p, In 5s and In 5p. A shell may have gaps between its marks, so its centre is a mean and needn't be a level. Weight in a distant band can pull a mark far out, and the centre too.", "Densities of states are of both spins, and are converged to about 5%, except beside narrow peaks and in dips. Those at the Fermi level are averaged over about 0.1 eV, so beside a steep edge they take in its tail.", "The rest of the states lies in shells that aren't named, such as most elements' outer s, or in no orbital, as between the atoms. Most metals' empty p shells aren't projected on, so their neighbours' counts and shares take in part of that weight.", "The empty d shell of Ba is projected on for the shares, and not for the counts.", "The d shell of Ba is wide enough to take in part of the neighbours' states, so its weight at the Fermi level can be too high.", "These states are calculated without spin–orbit coupling, which would split Ba 5p and In 5p."], "values": {"filled_shells": {"Ba 5p": {"electrons_per_atom": 6.0, "centre_eV": -14.25, "lower_mark_eV": -14.4, "upper_mark_eV": -14.1}, "Ag 4d": {"electrons_per_atom": 9.8, "centre_eV": -5.08, "lower_mark_eV": -5.9, "upper_mark_eV": -4.4}, "In 5s": {"electrons_per_atom": 1.4, "centre_eV": -5.64, "lower_mark_eV": -7.7, "upper_mark_eV": -1.5}, "In 5p": {"electrons_per_atom": 2.6, "centre_eV": -2.48, "lower_mark_eV": -6.2, "upper_mark_eV": -0.4}}, "states_at_the_fermi_level_per_eV_per_atom": 0.42, "mean_states_per_eV_per_atom_in_ranges_from_the_fermi_level": {"−1.5 to 0 eV": 0.38, "−0.3 to 0 eV": 0.38, "0 to 0.3 eV": 0.44, "0 to 1.5 eV": 0.46}, "shares_at_the_fermi_level_percent": {"In 5p": 46, "Ba 5d": 26, "In 5s": 5, "Ag 4d": 4, "the rest": 19}, "states_at_the_fermi_level_per_eV_per_atom_of_its_element": {"Ba 5d": 0.6, "Ag 4d": 0.041, "In 5s": 0.059, "In 5p": 0.53}}, "structure": {"cell": {"a": 6.076, "b": 10.816, "c": 17.676}, "sites": [["Ba", "8i", 0, 0, 0.3523], ["Ag", "4a", 0, 0, 0], ["Ag", "8e", 0.25, 0.25, 0], ["Ag", "8f", 0.25, 0.25, 0.25], ["In", "16m", 0, 0.1613, 0.1258]], "relaxed_in": "r²SCAN", "starting_structure": "a calculated one from the Alexandria database"}, "ground_state": {"method": "r²SCAN", "program": "our DFT code", "energy_above_hull_meV_per_atom": 68, "magnetic_order": "none"}, "notes_on_the_results": {"notes": ["Within 1.5 eV of the Fermi level the density of states, per eV and atom and averaged over about 0.1 eV, is highest (0.56) at +0.95 eV. Within 1.5 eV of the Fermi level it is lowest (0.29) at −1.00 eV."]}, "run_times": {"this_property": ["Our DFT code, r²SCAN single point with density of states, 2 runs (11 atoms, 7×7×7 k-mesh, 13×13×13 k-mesh for the density of states): 93 s to 1.8 min each on 16 vCPUs (Intel Xeon).", "Of these, the runs added for the analysis of the shells (methods run: r²SCAN) used 25 vCPU-minutes.", "Of these, the runs added for the analysis of the Fermi level (methods run: r²SCAN) used 28 vCPU-minutes.", "A calculation may also rest on runs that weren't added for it."]}}